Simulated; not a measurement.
{"formula": "BiF5", "space_group": "C2/c", "property": "electric field gradients and quadrupole couplings", "method": {"name": "r²SCAN+rVV10", "program": "dft", "known_error": "In our tests on 74 crystals, 83 quadrupole couplings of various elements lay typically 10% from the measured ones, and within 25% four times in five, though small ones can be far off."}, "notes": ["The gradients are for atoms at rest. Vzz is the tensor's principal value of largest size. A coupling is the size of eQVzz/h, for the isotope's tabulated quadrupole moment Q (Stone, IAEA, INDC(NDS)-0833, 2021, and for Bi arXiv:2503.19488). A site's number counts its element's sites in the structure's order. The gradients are calculated with harder PAW data than usual, which can change the gradients at elements other than Bi by about a tenth.", "Spin–orbit coupling is left out, which can move the gradients at and beside Bi. In our tests it moved some heavy elements' by next to nothing, and Bi's in Bi₂Se₃ by over half.", "The remaining notes are on the crystal's structure and ground state.", "The gap of a halide in r²SCAN+rVV10 is typically 25 to 35% too narrow, by our tests."], "values": {"sites": {"Bi": {"Vzz_1e21_V_per_m2": 66.5, "asymmetry": 0.03, "Vzz_axis": "towards a neighbouring F", "isotope": "209Bi", "quadrupole_coupling_size_MHz": 679, "highest_NQR_line_MHz": 113}, "F1": {"Vzz_1e21_V_per_m2": 15.8, "asymmetry": 0.28}, "F2": {"Vzz_1e21_V_per_m2": 21.8, "asymmetry": 0.06}, "F3": {"Vzz_1e21_V_per_m2": 21.9, "asymmetry": 0.1}}}, "structure": {"cell": {"a": 5.129, "b": 9.486, "c": 7.578, "beta": 104.57}, "sites": [["Bi", "4c", 0.25, 0.25, 0], ["F", "4e", 0, 0.6706, 0.25], ["F", "8f", 0.055, 0.1467, 0.4486], ["F", "8f", 0.1739, 0.412, 0.1401]], "relaxed_in": "r²SCAN+rVV10", "starting_structure": "a calculated one from the Materials Project"}, "ground_state": {"method": "r²SCAN+rVV10", "program": "dft", "energy_above_hull_meV_per_atom": 17, "magnetic_order": "none"}, "notes_on_the_results": {"notes": ["Among the atoms of Bi, Vzz lies along 2 different directions.", "By Löwdin's projections, Bi's p orbital along the axis of Vzz holds 0.44 electrons, and the two across it 0.45 each on average. These counts move charge from anions to cations, so they compare only between sites with like neighbours, and to about 0.03 electron. In our tests an imbalance of under 0.2 electron followed the gradient poorly.", "The remaining notes are on the crystal's structure and ground state.", "The crystal's relaxation began in space group P2_1/c with 24 atoms in the primitive cell, and ended within 0.03 Å of the higher symmetry of space group C2/c.", "The crystal lies 17 meV per atom above another structure of this formula, a measured one (COD 1537392) in space group I4/m."]}, "run_times": {"this_property": ["r²SCAN+rVV10 single point with electric field gradients (12 atoms, 245 k-points, 800 eV cutoff): 18 s on 16 vCPUs (AMD EPYC).", "r²SCAN+rVV10 single point (12 atoms, 245 k-points): 10 s on 16 vCPUs (AMD EPYC).", "Together these used 7.5 vCPU-minutes."]}}